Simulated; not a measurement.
{"formula": "IrH7F12", "space_group": "C2/m", "property": "refractive index and optical absorption", "method": {"name": "r²SCAN+rVV10 by independent particles, moved to HSE06's gap, without excitons, local fields, phonons or spin–orbit coupling", "program": "dft", "known_error": "We have no test on magnets, and in our tests on 54 other crystals with direct gaps over 1.2 eV, it missed the refractive index measured below the gap by 3% on average."}, "notes": ["Spin–orbit coupling, which is left out, may change the gap and this spectrum.", "The onsets share the error of HSE06's gap. In our one test on a magnet of a 4d or 5d metal HSE06's gap was about 2 eV wider than the measured one, and in 44 magnetic insulators of 3d metals it missed by 0.7 eV on average.", "The remaining notes are on the crystal's structure and ground state.", "Without a U, the gap in r²SCAN+rVV10 of a compound with moments on an open d shell can be several times too narrow.", "The magnetic orders were compared without spin–orbit coupling, which is strong on Ir, and can change which is lowest.", "r²SCAN+rVV10 can choose the wrong magnetic order, or give one to a crystal that really has none."], "caution": "Some of these results are doubtful; see the notes after them.", "structure": {"cell": {"a": 14.305, "b": 5.739, "c": 5.049, "beta": 109.19}, "sites": [["Ir", "2a", 0, 0, 0], ["H", "2d", 0, 0.5, 0.5], ["H", "4i", 0.186, 0, 0.8296], ["H", "4i", 0.273, 0, 0.5933], ["H", "4i", 0.3641, 0, 0.3719], ["F", "4i", 0.0801, 0, 0.7601], ["F", "4i", 0.2562, 0, 0.8498], ["F", "4i", 0.2769, 0, 0.4005], ["F", "4i", 0.4273, 0, 0.3166], ["F", "8j", 0.0796, 0.2343, 0.2202]], "relaxed_in": "r²SCAN+rVV10", "starting_structure": "a guess, made by putting other elements into another crystal's structure, and relaxing or resizing it with learned potentials"}, "values": {"refractive_index_at_long_wavelengths": 1.53, "electronic_permittivity": 2.35, "refractive_index_at_589_nm": 1.55, "refractive_index_at_589_nm_by_polarisation": {"at 31° from c": 1.52, "at 18° from b": 1.54, "at 45° from a": 1.58}, "birefringence_at_long_wavelengths": 0.044, "birefringence_at_589_nm": 0.053, "abbe_number": null, "onset_of_direct_absorption_at_1_per_μm_eV": 3.1, "onset_above_band_gap_eV": 1.07, "onset_of_direct_absorption_at_10_per_μm_eV": 5.14, "direct_absorption_at_589_nm_per_μm": 0.14, "efficiency_of_an_ideal_solar_cell_0.5_μm_thick_by_direct_absorption_percent": 1.4}, "ground_state": {"method": "r²SCAN+rVV10", "program": "dft", "energy_above_hull_meV_per_atom": 6, "magnetic_order": "antiferromagnetic"}, "notes_on_the_results": {"notes": ["Every transition is moved up by 1.48 eV, which makes the least direct gap 2.05 eV, as in HSE06. That is also its band gap, to within 0.02 eV.", "The transition across r²SCAN+rVV10's least direct gap is forbidden or nearly so: its Kane energy 2|p|²/m is under 0.01 eV. No transition at that point up to 3.0 eV higher has a mean Kane energy of 1 eV.", "Direct absorption that is under 1 per μm, but can still matter in a thick piece, begins at the least direct gap of 2.05 eV.", "Some polarisation reaches 1 per μm at 3.09 eV, but from 3.24 to 5.04 eV none does, and only at 5.06 eV do they all. The first polarisation lies along c and the last at 39° from c, 39° apart. In between, the strongest absorption falls back to 0.00 per μm, at 3.57 eV.", "Up to 9 eV, the mean ε₂, smoothed by 0.1 eV, has peaks of 0.21 at 3.2 eV, 4.4 at 5.4 eV and 1.0 at 8.6 eV.", "Light of 589 nm lies above the direct gap, so the index there is the real part of a complex one, which we haven't tested and which can change fast with the wavelength. The mean index rises by 0.0209 from 656 to 486 nm, for an Abbe number of 26.2, which doesn't count, since the crystal absorbs at or near those wavelengths.", "Sunlight (AM1.5G) offers 13.7 mA/cm² above the band gap of 2.04 eV, of which a film 500 nm thick on a mirror, with no reflection at its front, absorbs 0.9. With only the radiative loss of a perfect absorber with that gap, a film's efficiency would be 1.4%. That is as uncertain as the absorption near the edge.", "The shift exceeds the gap that it corrects, so the strength of the absorption near the edge is uncertain. Where that absorption is strong, the index is uncertain too, even at long wavelengths. In a magnet one shift for all transitions is crude, and those within an ion's own shell, which colour many such crystals, are missing. If p, d or f levels of Ir form a band edge, spin–orbit coupling mixes them, which can brighten a weak or forbidden transition, though not one that parity forbids, and can shrink the spread between polarisations.", "A weaker band lies below the main absorption, and the onset at 1 per μm may be either's.", "The remaining notes are on the crystal's structure and ground state.", "By the formula's charges, its Ir has four 5d electrons, and in an octahedron spin–orbit coupling usually leaves such an ion with no moment (J = 0). So the real crystal may well have no moments on Ir, and no order of them. In our tests K₂OsBr₆ and Ba₂YIrO₆ kept their moments even with the coupling, though both are really non-magnetic (Warzanowski et al., doi:10.1103/PhysRevB.108.125120, 2023; and Hammerath et al., arXiv:1707.06027, 2017)."]}, "run_times": {"this_property": ["HSE06 single point with band energies (40 atoms, 3×3×3 k-mesh, bands at 7 k-points, spin-polarised): 1.7 min on 16 vCPUs (Intel Xeon).", "r²SCAN+rVV10 single point with independent-particle optics (40 atoms, 150 k-points, 214 bands, k·p interpolation between the k-points, spin-polarised): 4.1 min on 16 vCPUs (Intel Xeon).", "r²SCAN+rVV10 single point with independent-particle optics (40 atoms, 150 k-points, 1 k-point for the optics, 58 empty bands, spin-polarised): 93 s on 16 vCPUs (Intel Xeon).", "Together these used 2.0 vCPU-hours."]}}